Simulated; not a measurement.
{"title": "A matched pair for the selective deposition of Ru: RuO₄, with no inhibitor, on W₂N(001) and on SiO₂", "precursor": "RuO₄ [ruthenium tetroxide]", "co-reactant": "H₂ [hydrogen]", "series": ["Selective deposition: RuO₄ [ruthenium tetroxide], with no inhibitor, on two surfaces. The first is each member in turn, and the second is amorphous SiO₂ with 4.1 OH per nm²", "Selective deposition: each precursor, with no inhibitor, on two surfaces. The first is bare tetragonal W₂N(001), of the β-Mo₂N type, and the second is amorphous SiO₂ with 4.1 OH per nm²"], "method": "Plane-wave PAW DFT, on periodic slabs. Learned potentials quenched any glass and proposed the poses and paths, and r²SCAN+rVV10 refined the lowest, so it gives the structures, bond lengths and charges. The other functionals' energies are single points on those structures, with hybrids only where the slab has a gap. A lower pose or path may exist, and only a few sorts of first reaction were searched.", "known_errors": "Such calculations failed our test of whether they predict a measured selectivity. A kinetic rule, which we fixed beforehand, turned their energies into a call of growth on one surface, on the other, or with no selectivity. It was right for 22 of 50 published cases (44%), where always saying “no selectivity” is right for 25. Of the 25 selective cases it got 6 and had 3 backwards, and it called 9 of the other 25 selective. Where all the functionals agreed it was right for 19 of 38. On 24 further cases it got 11, as does that same guess. This tests the slabs, the energies and that rule together, and says nothing of any one energy's accuracy. The simpler comparisons of rates that are given here weren't tested themselves, and neither they nor the methods' agreement should be read as a forecast of whether or where a film grows. Each surface is one small, ideal patch, which is taken to stay as it is. A rate is that of the most reactive site that was found, however scarce, so a face with few such sites can seem as reactive as one with many. Steps, grain boundaries, dirt, later reactions, the precursor's decomposition in the gas and the growth of nuclei are left out, so a ratio of first steps' rates isn't a film's selectivity. This method's transition states missed our check against measurements: r²SCAN+rVV10 put 18 of 19, mostly of small molecules on silicon and metals, lower against the gas than experiments do, and was off by 0.38 eV on average (76% of their mean size, or 3.7 decades in a rate at 250 °C), and rev-vdW-DF2 by 0.30 eV (59%). A second check judged r²SCAN+rVV10's mean errors by pass marks that we fixed beforehand. Its measurements are mostly of small molecules, and its desorptions mostly of weakly bound ones, near 200 K. The 55 free-energy barriers to desorption from metals were 22% off, mostly too high, which passes, but is no better than guessing one value for all (rev-vdW-DF2 was 30% off, mostly too low, and misses). Without Au and Ag r²SCAN+rVV10's error is 32%, which would miss. The 31 on bare oxides and graphite were 18% off, which passes (rev-vdW-DF2 was 29% off, and misses). The 20 prefactors of desorption were 1.5 decades off, mostly too high, which only just passes, but is no better than guessing one value for all. The 16 free-energy barriers to a first reaction on metals were 26% off, mostly too low, which misses (rev-vdW-DF2 was 26% off, mostly too low, and misses). The 14 free-energy barriers to a layer's decomposition on metals were 51% off, mostly too high, which misses, and is no better than guessing one value for all (rev-vdW-DF2 was 50% off, and misses). The worst was four times too high, in a perfect layer that left its fragments no free site, and 3 more layers gave no value. The 10 chances that a precursor reacts at a collision were 4.2 decades off, too high in 8, which misses, and is no better than guessing one value for all (rev-vdW-DF2 was 4.0 decades off, too high in 8, and misses). About half of those references are our estimates from the dose that saturates a face, whereas the calculation is for its best site. The 12 chances that H₂ or CH₄ reacts at a collision with a metal were 1.6 decades off, too high in 12, which passes (rev-vdW-DF2 was 1.0 decades off, too high in 10, and passes). The 43 full layers' densities were 27% off, which misses. On metals the outcome was right for 42 of 43 molecules that react on heating, and 18 of 27 that leave whole, which misses. Another 5 of its slowest cases hadn't ended. No rate was checked for a precursor of Mo, Ru or Hf, on a native oxide, or for any precursor on a layer. The W₂N(001) slab isn't in its lowest form. The values here count from the slab as it was prepared, unless they say otherwise. The SiO₂ slab isn't in its lowest form. The values here count from the slab as it was prepared, unless they say otherwise.", "definitions": "Energies are electronic ones, in eV, with no zero-point term. A binding energy, a top and a reaction energy count from the surface and the molecule apart, and are negative where they lie lower. A reaction's top is its highest saddle, or what stands in for one, and its products may lie higher still. Its barrier is that top above the whole molecule's bound state, as it's given. No barrier was searched between that state and the gas or a path's start, so the desorption barrier is taken as the binding's size. A reaction's values are those of the site where its path was followed, and its product may lie lower at another. A table of the fastest reaction's rates takes each method's own fastest at each temperature. A star marks what is bound to the surface, and ·H a molecule or ligand that has taken up a hydrogen.", "rates": {"about": "Rates are by transition-state theory, from each named method's energies on r²SCAN+rVV10's structures, with a value for each temperature. The spread is the range of the methods' logarithms. rev-vdW-DF2 and optB88-vdW are close kin, so their agreement shows little. Gases are ideal, with their translation, rigid rotation, symmetry number and spin. Calculated vibrations are r²SCAN+rVV10's harmonic ones, of the whole molecule and of the surface's light atoms that it engages. A small imaginary one counts as real, and any under 50 cm⁻¹ is raised to that. Estimated vibrations come from a rule of ours, which turns a gas's rigid motions into soft vibrations and is fitted to calculated ones, so their prefactors are only typical ones. On 919 calculated states, most of them outside that fit, it misses the free energy's thermal part by 12% on average (about 13-fold in a rate at 280 °C), and by far more with bulky ligands, so it's shifted to match a like calculated state where there is one. Every site is taken to cover 0.2 nm², to match the calculated one, to ignore its neighbours and to trap each molecule that strikes it while it's empty. Desorption follows from that by detailed balance. “At once” marks a constant over kT/h, about 10¹³ s⁻¹, where this theory fails and no spread is given. A reaction's rate is how fast an unreacted site is converted for good, if that were its only reaction. A product can fall back until its by-product leaves, or until a further step uses it up, which is assumed to take a second. Only the time that a site spends unreacted is counted, so a rate can exceed that step's. An H atom that splits off an arriving molecule on a metal is assumed not to return. The rate includes the wait for a molecule, so it can't exceed the collisions, and methods that all reach that limit may still differ on the barrier. Tunnelling, other conformers and a weakly bound molecule's free gliding are left out, so the spread isn't the whole error. These are single steps on an ideal face, and not rates of growth.", "celsius": [150, 250, 350], "pressures_Pa": {"precursor": 10, "co-reactant": 100}}, "surfaces": {"W₂N(001)": {"is": "bare tetragonal W₂N(001), of the β-Mo₂N type", "note": "This ordered crystal is a model of the cubic phase, whose N atoms are disordered.", "work_function_eV": {"r²SCAN+rVV10": 3.89}}, "SiO₂": {"is": "amorphous SiO₂ with 4.1 OH per nm²", "note": "This is one patch of 1.5 nm² of one glass, whose sites differ from each other and from other patches'. It has strained small rings, and hollows about 5 Å deep.", "slab's_band_edges_from_the_vacuum_eV": {"r²SCAN+rVV10": {"highest_filled": -8.15, "lowest_empty": -1.93}, "HSE06-D3(BJ)": {"highest_filled": -9.09, "lowest_empty": -1.75}}}}, "precursor_on_the_clean_surfaces": {"W₂N(001)": {"cell": "1.46 nm², 96 atoms before the gas, 3×3 k-points and 540 eV", "whole_molecule": {"held_by": "4 bonds between its O and the face's W", "shortest_distances_Å": {"its O to the face's W": 1.82}, "its_most_stretched_bond": "Ru–O, by 20%", "bader_charge_of_the_bound_molecule_e": -2.83, "binding_energy_eV": {"r²SCAN+rVV10": -11.46, "rev-vdW-DF2": -10.11, "optB88-vdW": -10.25, "spread": "1.35 eV (12%)"}, "vibrations": "calculated", "desorption": {"log10_prefactor_per_second_at_250_C": 18.4, "log10_rate_constant_per_second": {"r²SCAN+rVV10": [-117.1, -91.2, -73.6], "rev-vdW-DF2": [-101.0, -78.2, -62.7], "optB88-vdW": [-102.7, -79.6, -63.9], "spread": [16.1, 13.0, 10.9]}}}, "fastest_reaction_by_r²SCAN+rVV10_at_250_C": {"equation": "RuO₄ → RuO₃* + O*", "doubts": ["Some of these results are doubtful; see the notes after them."], "sort": "scission of its Ru–O bond", "lengths_at_its_top_Å": {"Ru–O, parting": 3.77}, "bader_charge_of_the_gas's_atoms_at_its_end_e": -3.31, "barrier_eV": {"r²SCAN+rVV10": 1.06, "rev-vdW-DF2": 1.05, "optB88-vdW": 0.88, "spread": "0.18 eV (17%)"}, "top_eV": {"r²SCAN+rVV10": -10.4, "rev-vdW-DF2": -9.06, "optB88-vdW": -9.37, "spread": "1.34 eV (13%)"}, "reaction_energy_eV": {"r²SCAN+rVV10": -10.42, "rev-vdW-DF2": -9.09, "optB88-vdW": -9.4, "spread": "1.33 eV (13%)"}, "vibrations": "calculated", "log10_prefactor_per_second_at_250_C": 13.7, "notes_on_the_results": {"doubts": ["By r²SCAN+rVV10 at 250 °C its product mostly falls back, so its rate rests on the assumed further step, and would be higher if that is quicker, as when its parts move apart on the metal or one of them desorbs.", "Its product is only a shoulder just past the saddle, and no settled form of it was found.", "One of its bonds parts where no saddle was located, so its saddle is that of another stage.", "Its saddle is very loose, or another motion's."]}}, "log10_rate_of_the_fastest_reaction_per_site_per_second": {"r²SCAN+rVV10": [-11.1, -8.8, -7.2], "rev-vdW-DF2": [-10.8, -8.6, -7.0], "optB88-vdW": [-9.0, -7.1, -5.8], "spread": [2.1, 1.7, 1.4]}}, "SiO₂": {"cell": "1.45 nm², 101 atoms before the gas, 1×1 k-points and 540 eV", "whole_molecule": {"held_by": "no bond or hydrogen bond, going by distances", "shortest_distances_Å": {"its Ru to the face's O": 3.24}, "bader_charge_of_the_bound_molecule_e": -0.02, "binding_energy_eV": {"r²SCAN+rVV10": -0.64, "rev-vdW-DF2": -0.49, "optB88-vdW": -0.7, "HSE06-D3(BJ)": -0.7, "ωB97M-V": -0.62, "spread": "0.21 eV (33%)"}, "vibrations": "calculated", "desorption": {"log10_prefactor_per_second_at_250_C": 15.2, "log10_rate_constant_per_second": {"r²SCAN+rVV10": [8.9, 10.1, 10.9], "rev-vdW-DF2": [10.6, 11.5, 12.1], "optB88-vdW": [8.2, 9.5, 10.4], "HSE06-D3(BJ)": [8.2, 9.6, 10.5], "ωB97M-V": [9.1, 10.3, 11.1], "spread": [2.4, 2.0, 1.7]}}}, "fastest_reaction_by_r²SCAN+rVV10_at_250_C": {"equation": "O–H* + RuO₄ → O–RuO₃(OH)*", "doubts": ["Some of these results are doubtful; see the notes after them."], "sort": "addition of the face's O–H to its oxo ligand", "lengths_at_its_top_Å": {"O–H, parting": 1.39, "H–O, forming": 1.07, "Ru–O, forming": 2.22}, "bader_charge_of_the_gas's_atoms_at_its_end_e": -0.1, "barrier_eV": {"r²SCAN+rVV10": 1.28, "rev-vdW-DF2": 1.2, "optB88-vdW": 1.24, "HSE06-D3(BJ)": 1.5, "ωB97M-V": 1.59, "spread": "0.39 eV (30%)"}, "top_eV": {"r²SCAN+rVV10": 0.64, "rev-vdW-DF2": 0.71, "optB88-vdW": 0.53, "HSE06-D3(BJ)": 0.81, "ωB97M-V": 0.97, "spread": "0.44 eV (69%)"}, "reaction_energy_eV": {"r²SCAN+rVV10": 0.51, "rev-vdW-DF2": 0.62, "optB88-vdW": 0.41, "HSE06-D3(BJ)": 0.64, "ωB97M-V": 0.67, "spread": "0.26 eV (51%)"}, "vibrations": "calculated", "log10_prefactor_per_second_at_250_C": 11.0, "notes_on_the_results": {"doubts": ["By r²SCAN+rVV10 at 250 °C its product mostly falls back, so its rate rests on the assumed further step, and would be higher if that is quicker."]}}, "log10_rate_of_the_fastest_reaction_per_site_per_second": {"r²SCAN+rVV10": [-19.1, -17.8, -16.9], "rev-vdW-DF2": [-20.4, -18.8, -17.7], "optB88-vdW": [-17.9, -16.8, -16.0], "HSE06-D3(BJ)": [-20.7, -19.1, -17.9], "ωB97M-V": [-21.1, -19.4, -18.2], "spread": [3.2, 2.6, 2.2]}}}, "co_reactant_on_the_clean_surface": {"W₂N(001)": {"cell": "1.46 nm², 96 atoms before the gas, 3×3 k-points and 510 eV", "doubts": ["Some of these results are doubtful; see the notes after them."], "whole_molecule": {"held_by": "2 bonds between its H and the face's W", "shortest_distances_Å": {"its H to the face's W": 1.84}, "its_most_stretched_bond": "H–H, by 24%", "bader_charge_of_the_bound_molecule_e": -0.23, "binding_energy_eV": {"r²SCAN+rVV10": -0.83, "rev-vdW-DF2": -0.66, "optB88-vdW": -0.62, "spread": "0.21 eV (25%)"}, "vibrations": "calculated", "desorption": {"log10_prefactor_per_second_at_250_C": 15.5, "log10_rate_constant_per_second": {"r²SCAN+rVV10": [6.4, 8.1, 9.3], "rev-vdW-DF2": [8.5, 9.8, 10.7], "optB88-vdW": [8.9, 10.2, 11.0], "spread": [2.5, 2.1, 1.7]}}}, "fastest_reaction_by_r²SCAN+rVV10_at_250_C": {"equation": "H₂ → H* + H*, on the face's metal atoms", "doubts": ["Some of these results are doubtful; see the notes after them."], "sort": "scission of its H–H bond on the face's metal atoms", "lengths_at_its_top_Å": {"H–H, parting": 1.19}, "bader_charge_of_the_gas's_atoms_at_its_end_e": -0.81, "barrier_eV": {"r²SCAN+rVV10": 0.03, "rev-vdW-DF2": 0.07, "optB88-vdW": 0.07, "spread": "0.04 eV"}, "top_eV": {"r²SCAN+rVV10": -0.8, "rev-vdW-DF2": -0.59, "optB88-vdW": -0.55, "spread": "0.25 eV (31%)"}, "reaction_energy_eV": {"r²SCAN+rVV10": -1.41, "rev-vdW-DF2": -1.1, "optB88-vdW": -1.13, "spread": "0.31 eV (22%)"}, "vibrations": "calculated", "notes_on_the_results": {"doubts": ["By r²SCAN+rVV10 at 250 °C its H could return within a second, so its rate holds only if that H is carried off.", "Its reaction energy is that of a lower form of the product, to which no way was calculated."]}}, "log10_rate_of_the_fastest_reaction_per_site_per_second": {"r²SCAN+rVV10": [6.3, 6.2, 6.2], "rev-vdW-DF2": [6.3, 6.2, 6.2], "optB88-vdW": [6.3, 6.2, 6.2], "spread": [0.0, 0.0, 0.0]}, "other_reactions": [{"equation": "H₂ → H* + H*, with one H going to the face's N", "doubts": ["Some of these results are doubtful; see the notes after them."], "r²SCAN+rVV10": {"top_eV": 0.46, "reaction_energy_eV": -0.42}, "notes_on_the_results": {"doubts": ["At 250 °C its product mostly falls back.", "Its reaction energy is that of a lower form of the product, to which no way was calculated."]}}], "notes_on_the_results": {"doubts": ["The bound molecule has a bond far longer than in the gas (H–H, by 24%), so it's only loosely called whole."]}}}, "comparison": {"about": "These are calculated steps on ideal slabs, and no forecast of whether or where a film grows, even where the methods agree. A rule that we built on such steps called 22 of 50 published cases of selective deposition rightly (44%), where always saying “no selectivity” gets 25. What follows comes from the same states as the rates above. The precursor's uptake is how often an empty site gains it for at least a second. Where the bound molecule stays that long, every collision is assumed to count, less any that a calculated saddle before that state turns back. Otherwise it's the collisions times the chance of its likeliest reaction that leaves its central atom there. It has a range where a product can fall back or carry that atom off, or where the whole molecule, if it ignored its neighbours, would fill most sites but leaves within a second, as the further step that uses that state up takes a second or no time. Where r²SCAN+rVV10 has a by-product leave within that second, its calculated exit is the further step, and gives no range.", "log10_of_the_precursor's_uptake_on_W₂N(001)_over_that_on_SiO₂": {"r²SCAN+rVV10": ["11.3 to 23.4", "10.0 to 22.0", "9.1 to 21.1"], "rev-vdW-DF2": ["12.2 to 24.7", "10.7 to 23.1", "9.6 to 21.9"], "optB88-vdW": ["10.1 to 22.2", "9.0 to 21.1", "8.2 to 20.3"], "spread": [2.5, 2.0, 1.6]}, "at_250_C": "By r²SCAN+rVV10, on W₂N(001) the precursor binds by 11.5 eV and stays, and is assumed to be taken up at every collision, which is an upper limit, as any barrier on its way in is left out. On SiO₂ the precursor is taken up by reacting (O–H* + RuO₄ → O–RuO₃(OH)*), at under 10^-10 s⁻¹, or at about 10^-6 s⁻¹ if that product, which can fall back, is used up at once. Its calculated uptake is at least tenfold faster on W₂N(001) by all 3 methods."}, "run_times": {"about": "Measured hours of all the calculations that this pair draws on, most of which other records share. A card is a GPU.", "programs": ["dft", "dft", "PET-MAD-S 1.6.0", "simple-dftd3 1.7"], "r²SCAN+rVV10": {"core_hours": 808.91}, "rev-vdW-DF2": {"core_hours": 51.26}, "optB88-vdW": {"core_hours": 49.33}, "HSE06-D3(BJ)": {"core_hours": 0.04, "card_hours": 0.03}, "ωB97M-V": {"core_hours": 0.08, "card_hours": 0.05}, "searches, and other runs": {"core_hours": 140.53, "card_hours": 0.03}}}